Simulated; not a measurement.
{"step": "CCHCHCCHCO* → CHCCHCHC* + CO*", "face": "Ir(111)", "about": "Part of a network of reactions for the thermal atomic layer deposition of Ir on itself. The slab was cut from the crystal at rev-vdW-DF2's lattice (a = 3.859 Å), and is 11.1 Å thick, with its lowest 67% of atoms held. In rev-vdW-DF2's tests of this slab with Cl, CO and an adatom, a finer k-mesh than the energies' moved an energy of adsorption by up to 0.02 eV (1.0%), a wider cell (where the site was the same) by 0.05 eV (2.3%), and more held layers by 0.06 eV (2.9%), where the percentages are of those energies' mean size.", "method": "Plane-wave PAW DFT in our DFT code. rev-vdW-DF2 made the structures and vibrations, from starts that learned potentials proposed, and r²SCAN+rVV10, optB88-vdW and RPBE are single points on those structures. optB88-vdW is close kin to rev-vdW-DF2, so their agreement shows little, and RPBE has no dispersion, so it binds large fragments too weakly. A star marks what is adsorbed. Each fragment is alone in its cell on a clean face, where a film that grows is crowded and rough. Energies are electronic, with no zero-point energy unless they say so. The slab is Ir96, with its lowest 64 atoms held, in a cell of 1.03 nm² by 27.5 Å, with a dipole correction. Its k-mesh is 2×2 shifted for structures and 3×3 shifted for energies, which are extrapolated from a Gaussian smearing of 0.2 eV. Each energy had a search for lower electronic states. rev-vdW-DF2's also tested for a magnet, and the other methods have spin only where it found one. Wavenumbers are with the slab held still, so by the reduced mass the stretch of a bond to one of its atoms is too low, by up to about half where that atom is much the lighter. Reactants and products are each at their lowest found, and apart, from runs that aren't among those timed here. Atoms count as bonded within 1.22 times the sum of their covalent radii plus 0.1 Å, and hollows of different stacking aren't told apart.", "search": "The learned potential PET-MAD began 18 scans and 40 guesses with the bonds half made, and refined the lowest, which it also tried at 24 other places. Another learned potential climbed from 32 copies of the lowest tops. DFT tried 4 of the lowest paths, and a lower one may exist. Moves between sites and conformers are taken to be faster than the step. One calculator jumped between all these structures, which is the likely cause of any warning on its trajectory's energy.", "known_errors": ["Against 15 barriers of small molecules on Ru, Rh, Ir and NiAl, derived from measurements (three are those of functionals that match molecular beams, one of them RPBE), the mean absolute error was 0.41 eV (46% of the mean size) in rev-vdW-DF2, 0.50 (55%) in r²SCAN+rVV10, 0.35 (39%) in optB88-vdW and 0.16 (18%) in RPBE. On average rev-vdW-DF2 put the 7 from the gas 0.56 eV (77%) too low, the 5 splittings on the surface 0.29 eV (31%) too low and the 3 recombinations 0.28 eV (22%) too high. In rev-vdW-DF2, 29 differences between them of over 0.2 eV (0.87 on average) were 58% off, and 86% had the right sign. So rev-vdW-DF2 missed our pass mark (0.2 eV and 25%, with differences under 50% off and 85% right in sign). RPBE met it. Trends between faces are barely tested. No measured case had a halogen, a precursor or a large ligand, or was on Mo or a silicide.", "A random 162 steps were searched again on PET-MAD alone, about three times as hard and from another seed. In rev-vdW-DF2 its top was over 0.1 eV lower (about 14% of a typical barrier) in 24, and that much higher in 11. Only 10 of the lower ones were converged saddles that lead to the products, and those were at most 0.5 eV lower.", "As a test of the program alone, VASP made r²SCAN+rVV10 single points on the same structures for 1099 steps of smaller fragments without spin. Its barriers differed from our DFT code's by a mean 0.004 eV (0.6% of their mean size), and by at most 0.03."], "outcome": "The top is a saddle that was converged on DFT's forces, with a negative curvature along its mode. DFT relaxations from its two sides gave the structures before and after it. Those could stop at 0.05 eV/Å, so either may be a shelf and no true minimum.", "top_above_the_reactants_eV": {"rev-vdW-DF2": 0.47, "r²SCAN+rVV10": 0.56, "optB88-vdW": 0.32, "RPBE": 0.28, "range": "0.28 eV, 69% of their mean size (0.24 eV without RPBE)"}, "reaction_energy_eV": {"rev-vdW-DF2": -0.92, "r²SCAN+rVV10": -0.96, "optB88-vdW": -1.05, "RPBE": -1.21, "range": "0.29 eV, 28% of their mean size (0.13 eV without RPBE)", "signs": "agree"}, "rates": {"about": "By transition-state theory, at kT/h over the highest in free energy of the top and the two sides, with no tunnelling, diffusion or count of equivalent paths. Where two fragments meet, a constant is per site, and is to be multiplied by both coverages. The adsorbate's atoms vibrate harmonically on a rigid slab, with imaginary modes and those under 50 cm⁻¹ raised to that, which understates the entropy of what is loosely bound.", "°C": [200, 300, 400], "forward": {"rev-vdW-DF2_zero_point_change_to_the_top_eV": -0.04, "rev-vdW-DF2_prefactor_over_the_top_at_300_°C_per_s": "2.6e+13", "log10_rate_constant_per_s": {"rev-vdW-DF2": [8.8, 9.7, 10.3], "r²SCAN+rVV10": [7.8, 8.9, 9.6], "optB88-vdW": [10.4, 11.0, 11.5], "RPBE": [10.8, 11.3, 11.7], "range": [3.0, 2.4, 2.1], "range_without_RPBE": [2.6, 2.1, 1.9]}}, "backward": {"rev-vdW-DF2_zero_point_change_to_the_top_eV": -0.02, "rev-vdW-DF2_prefactor_over_the_top_at_300_°C_per_s": "2.5e+12", "log10_rate_constant_per_s": {"rev-vdW-DF2": [-2.2, 0.4, 2.2], "r²SCAN+rVV10": [-3.6, -0.8, 1.2], "optB88-vdW": [-2.0, 0.6, 2.3], "RPBE": [-3.3, -0.5, 1.4], "range": [1.6, 1.4, 1.1], "range_without_RPBE": [1.6, 1.4, 1.1]}}}, "in_rev-vdW-DF2": {"apart": {"CCHCHCCHCO*": "C to 3 Ir (×2); C to 1 Ir (×4)", "CHCCHCHC*": "C to 3 Ir; C to 1 Ir; C to 2 Ir", "CO*": "C to 1 Ir"}, "along_the_path": {"before": {"eV_against_the_top_on_the_structures_mesh": -0.23, "parting_C7–C9_Å": 1.53, "bonded": "C to 3 Ir; C to 1 Ir (×3)"}, "top": {"eV_against_the_top_on_the_structures_mesh": 0.0, "parting_C7–C9_Å": 1.9, "bonded": "C to 3 Ir; C to 1 Ir (×3)"}, "after": {"eV_against_the_top_on_the_structures_mesh": -1.17, "parting_C7–C9_Å": 3.56, "bonded": "C to 3 Ir; C to 2 Ir (×2); C to 1 Ir"}}, "at_the_top": {"bonds_to_the_slab_Å": {"C1–Ir(s)": [1.98, 2.03, 2.08], "C6–Ir(s)": [2.02], "C7–Ir(s)": [2.07], "C9–Ir(s)": [1.96]}, "own_bonds_Å": {"C1–C2": 1.43, "C2–C4": 1.37, "C4–C6": 1.42, "C6–C7": 1.4, "C7–C9": 1.9, "C9–O10": 1.18}, "bader_charge_e": -0.57, "bader_charges_e": {"C1": -0.37, "C2": 0.01, "C4": 0.02, "C6": -0.12, "C7": -0.15, "C9": 0.92, "O10": -1.09}, "work_function_eV": {"clean": 5.75, "with_it": 5.12}, "d_band_centre_of_the_bonded_atoms_when_clean_eV": -2.13, "largest_move_of_a_slab_atom_Å": 0.2, "wavenumbers_cm-1": "476i 70 111 143 230 290 341 406 419 428 457 492 535 563 613 752 753 876 900 1017 1055 1120 1143 1297 1417 1433 1809 3000 3073 3106", "structure_Å": "C1 0.00 0.00 1.32; C2 -0.17 0.13 2.73; H3 -0.11 -0.73 3.40; C4 -0.44 1.42 3.13; H5 -0.63 1.71 4.17; C6 -0.51 2.36 2.07; C7 -0.83 3.72 2.06; H8 -1.28 4.24 2.92; C9 0.96 4.34 2.03; O10 1.36 4.71 3.08; Ir(s) 1.39 -0.66 0.07; Ir(s) -0.06 1.75 0.20; Ir(s) -1.45 -0.66 0.05; Ir(s) -1.41 4.13 0.11; Ir(s) 1.36 4.14 0.12"}}, "run_times": ["a search for a fragment's poses with the learned potential PET-MAD (106 atoms): 888 s on 16 vCPUs (AMD EPYC).", "a search for a step's saddles with the learned potential PET-MAD (106 atoms): 1,380 s on 16 vCPUs (AMD EPYC).", "rev-vdW-DF2 search for a saddle and its ends in our DFT code, with the learned potential PET-MAD choosing the steps, 2 runs (106 atoms): 928 to 1,585 s each on 16 vCPUs (AMD EPYC).", "rev-vdW-DF2 relaxation of a slab in our DFT code (96 atoms): 58 s on 16 vCPUs (AMD EPYC).", "rev-vdW-DF2 single point on a slab in our DFT code, with a search for lower electronic states, 3 runs (96 to 106 atoms): 30 to 663 s each on 16 vCPUs (AMD EPYC).", "r²SCAN+rVV10 single point on a slab in our DFT code, with a search for lower electronic states, 2 runs (96 to 106 atoms): 206 to 314 s each on 16 vCPUs (AMD EPYC).", "optB88-vdW single point on a slab in our DFT code, with a search for lower electronic states, 2 runs (96 to 106 atoms): 52 to 105 s each on 16 vCPUs (AMD EPYC).", "RPBE single point on a slab in our DFT code, with a search for lower electronic states, 2 runs (96 to 106 atoms): 39 to 105 s each on 16 vCPUs (AMD EPYC).", "searches for saddles and their ends with a learned potential, and not DFT (106 atoms): 9 s on one shared H100.", "rev-vdW-DF2 force constants of an adsorbate by finite differences in our DFT code, 2 runs (106 atoms): 977 s each on 16 vCPUs (AMD EPYC)."]}